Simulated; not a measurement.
{"formula": "AuOF", "space_group": "R-3", "property": "Seebeck coefficient against doping and temperature", "of": {"carriers": "holes"}, "method": {"name": "Boltzmann equation at a constant relaxation time, on r²SCAN's bands with spin–orbit coupling", "program": "The DFT code and BoltzTraP2 26.3.1", "known_error": "In our only tests with gaps over 1 eV in r²SCAN, on three oxides and TiCoSb, whose gaps reach 2.2 eV, it fell short of all 14 measured coefficients, typically by a third."}, "notes": ["BoltzTraP2 interpolated the bands from 83 k-points that symmetry leaves distinct, and misses further points near the edges by about 1 meV.", "Each mass is that of one parabolic band with as many holes and the same conductivity or Seebeck coefficient.", "The values without an axis are for grains of all orientations side by side.", "While one sign of carrier conducts, the coefficient depends on how the relaxation time changes with energy, and not on its length. The second set of values has scattering in proportion to the density of states, which in doped crystals missed measurements by more, nearly always falling short, and sometimes had the wrong sign.", "Doping only moves the Fermi level in the static crystal's bands, which is crude at 10²¹ per cm³. Phonon drag and polarons are left out, and whether the crystal can be so doped or so heated isn't calculated.", "The remaining notes are on the crystal's structure and ground state.", "In our tests on compounds of Rh, Ir, Pd, Pt or Au with oxygen or a halogen, the gap in r²SCAN was typically 30 to 50% narrower than HSE06's, which may itself be too wide."], "caution": "Some of these results are doubtful; see the notes after them.", "values": {"net_doping_per_cm3": [1e+18, 1e+19, 1e+20, 1e+21], "seebeck_coefficient_microvolt_per_K": {"300 K": [734, 535, 338, 145], "600 K": [789, 591, 392, 193], "900 K": [816, 619, 421, 221]}, "seebeck_coefficient_with_scattering_by_density_of_states_microvolt_per_K": {"300 K": [681, 482, 286, 102], "600 K": [766, 568, 370, 176], "900 K": [800, 607, 409, 211]}, "seebeck_coefficient_by_axis_microvolt_per_K": {"a": {"300 K": [730, 531, 333, 137], "600 K": [779, 580, 382, 181], "900 K": [810, 613, 414, 215]}, "c": {"300 K": [739, 541, 343, 156], "600 K": [801, 603, 405, 206], "900 K": [823, 626, 428, 227]}}, "conductivity_over_relaxation_time_1e18_per_ohm_m_s": {"300 K": [0.003, 0.03, 0.3, 2.4], "600 K": [0.0016, 0.016, 0.16, 1.4], "900 K": [0.0011, 0.011, 0.11, 1.0]}, "conductivity_over_relaxation_time_by_axis_1e18_per_ohm_m_s": {"a": {"300 K": [0.0026, 0.026, 0.26, 2.1], "600 K": [0.0013, 0.013, 0.13, 1.1], "900 K": [0.00085, 0.0085, 0.084, 0.76]}, "c": {"300 K": [0.0039, 0.039, 0.38, 3.1], "600 K": [0.0023, 0.023, 0.23, 2.1], "900 K": [0.0016, 0.016, 0.16, 1.5]}}, "undoped_seebeck_coefficient_microvolt_per_K": {"900 K": -844}, "undoped_seebeck_coefficient_with_scattering_by_density_of_states_microvolt_per_K": {"900 K": -1025}, "undoped_seebeck_coefficient_by_axis_microvolt_per_K": {"a": {"900 K": -884}, "c": {"900 K": -787}}, "undoped_conductivity_over_relaxation_time_1e18_per_ohm_m_s": {"900 K": 9.4e-05}, "undoped_conductivity_over_relaxation_time_by_axis_1e18_per_ohm_m_s": {"a": {"900 K": 8.3e-05}, "c": {"900 K": 0.00012}}, "undoped_carriers_of_each_sign_per_cm3": {"900 K": 1e+16}, "fermi_level_below_the_valence_band_top_eV": {"300 K": [-0.17, -0.11, -0.05, 0.02], "600 K": [-0.4, -0.28, -0.16, -0.03], "900 K": [-0.64, -0.46, -0.28, -0.09]}, "conductivity_mass_in_electron_masses": {"300 K": [9.2, 9.3, 9.5, 12], "600 K": [17, 17, 17, 20], "900 K": [25, 25, 26, 28]}, "seebeck_mass_in_electron_masses": {"300 K": [6.4, 6.4, 6.4, 5.8], "600 K": [4.9, 4.9, 4.9, 4.5], "900 K": [4.1, 4.1, 4.1, 3.8]}, "highest_power_factor_over_relaxation_time_1e10_W_per_m_K2_s": {"300 K": 5.5, "600 K": 5.4, "900 K": 4.9}, "doping_at_that_power_factor_per_cm3": {"300 K": 6e+20, "600 K": 1e+21, "900 K": 1e+21}, "seebeck_coefficient_at_that_power_factor_microvolt_per_K": {"300 K": 189, "600 K": 197, "900 K": 221}, "gap_of_these_bands_eV": 1.87}, "structure": {"cell": {"a": 13.35, "c": 6.239}, "sites": [["Au", "18f", 0.0537, 0.4658, 0.1795], ["O", "18f", 0.0054, 0.5837, 0.1201], ["F", "18f", 0.0725, 0.2136, 0.7899]], "relaxed_in": "r²SCAN", "starting_structure": "a guess, made by putting other elements into another crystal's structure, and relaxing or resizing it with learned potentials"}, "ground_state": {"method": "r²SCAN", "program": "dft", "energy_above_hull_meV_per_atom": 0, "magnetic_order": "none"}, "notes_on_the_results": {"notes": ["The holes are so heavy that they may hop rather than move in bands, which the calculation assumes.", "The bands have a gap of 1.87 eV, against a gap of 1.90 eV without spin–orbit coupling.", "Within 0.3 eV of their top, the valence bands have maxima at a point near k = (0.01, 0, 0.31) (2 valleys), at Γ (one valley, 0.07 eV lower) and at a point near k = (0.99, 0, 0.32) (2 valleys, 0.21 eV lower). Here k is in the reciprocal axes of the conventional cell. Valleys with a barrier of under 15 meV between them count as one.", "The undoped values hang on the gap, and the coefficient above all on the assumption that electrons and holes have the same relaxation time. At 900 K they hold only for a perfect crystal, since a real one's defects can outnumber so few carriers. At 900 K the coefficient can be tens of μV/K off, since the sums count no state over 18 kT from the Fermi level. At 300 and 600 K the gap is too wide for the sums to give them.", "The highest power factor is sought among the dopings of 10¹⁷ to 10²¹ per cm³ that give the coefficient the carriers' own sign, and leave the Fermi level within 0.5 eV of the gap. At 900 K it is still rising at one of those limits."]}, "run_times": {"this_property": ["r²SCAN+SOC single point with band energies, 2 runs (18 atoms, 32 k-points): 27 s (bands at 28 k-points) and 1.9 min (bands at 95 k-points) on 16 vCPUs (Intel Xeon).", "BoltzTraP2, band interpolation and Boltzmann transport (18 atoms, 17 bands, 83 irreducible k-points): 6 s on 4 vCPUs (AMD EPYC).", "BoltzTraP2, band interpolation and search for valleys (18 atoms, 17 bands, 83 irreducible k-points): 3 s on 4 vCPUs (AMD EPYC).", "Together these used 38 vCPU-minutes."]}}